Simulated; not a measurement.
{"film": "amorphous GeO₂", "guest": "Pb", "charge": "+2", "method": "Plane-wave PAW DFT in our DFT code, at Γ, in fixed periodic cells with one added atom of the guest. Many starts were proposed by a learned potential, and r²SCAN found every structure here, with a cutoff of 330 eV, coarse grids and a held total spin. Energies are single points at those structures, with a free spin and the program's search for lower electronic states, in r²SCAN, r²SCAN+rVV10 and PBEsol at 570 eV, and in HSE06 and DD-PBE0 at 510 eV. (The cutoffs are smooth, and the program's warnings quote their upper ends, 10% higher.) Another method may prefer another site, spin or path than r²SCAN's. DD-PBE0 is PBE0 with 1/ε∞ of exact exchange, here 0.4. A full shell with a wide gap was tested for a magnetic state only in r²SCAN. There is no spin–orbit coupling, and no thermal or zero-point term. A cell's highest filled and lowest empty Kohn–Sham levels are given where they lie at the guest, shifted for its images, which can put them outside the gap.", "cells": "The film is modelled by 6 periodic cells, with no surface, which were chosen from 11 for a low energy and a wide gap. First the learned potential PET-MAD-S 1.6 quenched them from the melt at a median rate of about 60 K/ps, with springs to keep hot anions from pairing. r²SCAN, in an earlier build of our DFT code, then aged each by keeping whichever of over 100 local disturbances lowered it, and r²SCAN+rVV10 relaxed it to zero stress. This record uses 2 of them.", "check_against_measurements": "This film and charge haven't been checked. In the method's main check, which it missed, singly charged ions' barriers in SiO₂ and As₂Se₃ were about a quarter too low. Six looser comparisons were from 56% too low to 31% too high, and four disputed or doubtful measurements were missed by factors of 2 to 9.", "known_errors": "Cells' barriers scatter by a median 21% of their mean. A missed chain leaves a barrier too high, and a missed site too low. Searched twice as hard from another seed, 11 barriers under 2.8 eV moved by a mean of 7% (37% at worst). Higher ones are usually too high: 11 moved by a mean of 12% (39% at worst), mostly downwards. The RPA, at r²SCAN's structures, differed from 113 full shells' barriers by a mean of 4%, and VASP's r²SCAN from 14 barriers by 1%. In cells four times as large, 9 barriers at charge +1 moved by a mean of 1.4%, and 3 other saddles weren't found again. Real films have rarer and deeper traps, and other defects, than a few small cells do.", "film_alone": {"atoms_in_a_cell": {"Ge": 36, "O": 72}, "density_g_per_cm3": 3.45, "r²SCAN_permittivity_at_Γ_as_a_median_of_three_cells": {"static": 5.12, "optical": 2.5}, "gap_at_Γ_eV": {"r²SCAN": 4.08, "r²SCAN+rVV10": 4.04, "PBEsol": 3.39, "HSE06": 5.33, "DD-PBE0": 7.73}}, "definitions": "A cell's barrier is the highest top on the lowest chain of hops found that takes the guest from its lowest site to a site at least 10 Å away, and counts from the lowest site. The search, in r²SCAN, pulled the guest from the low sites in many directions, ran elastic bands between some of them, converged the saddles that mattered, and relaxed to both sides of each. The other methods were run only at the first site and r²SCAN's one or two highest tops, so they can miss their own highest. It's that atom's own barrier, with no field and no other defect. The charge is the whole cell's, and the barrier has no correction for its images. The film's strain energy is that of its atoms as they stand, with the guest taken away, over the untouched film. Its lasting change compares the last site with the first, each emptied and relaxed. Two of the film's atoms count as bonded up to 0.33 Å over their covalent radii's sum, unless both are Si, Ge, B or P and they share two or more N, O or C neighbours. A bond is listed as broken or made only if their distance also changes by over 0.5 Å, and a metal's contacts with metals, Si or Ge aren't listed.", "this_charge's_mean_energy_over_the_stablest_at_mid-gap_eV": {"r²SCAN": 0.0, "HSE06": 0.0}, "mean_barrier_eV": {"r²SCAN": 0.77, "r²SCAN+rVV10": 0.79, "PBEsol": 0.78, "HSE06": 0.75, "DD-PBE0": 0.76}, "methods_spread_percent_of_r²SCAN's": 5, "methods_agree_on_the_cells'_order": true, "rates": {"about": "log₁₀ of the rate a second of such a move, from each method's mean barrier, with an assumed prefactor of 10¹³ a second, no field, and the film and the charge unchanged. An error of 0.2 eV is 1.5 powers of ten at 400 °C.", "100 °C": {"r²SCAN": 2.6, "r²SCAN+rVV10": 2.3, "PBEsol": 2.5, "HSE06": 2.9, "DD-PBE0": 2.7, "r²SCAN's_slowest_and_fastest_cells": [0.5, 4.7]}, "400 °C": {"r²SCAN": 7.2, "r²SCAN+rVV10": 7.1, "PBEsol": 7.2, "HSE06": 7.4, "DD-PBE0": 7.3, "r²SCAN's_slowest_and_fastest_cells": [6.1, 8.4]}}, "by_cell": {"cell 1": {"search": "248 pulls and 14 bands met 32 sites and 12 converged saddles, in 5,089 force calls, of which the last 3,656 gained little or nothing.", "barrier_eV": {"r²SCAN": 0.61, "r²SCAN+rVV10": 0.6, "PBEsol": 0.51, "HSE06": 0.62, "DD-PBE0": 0.64}, "r²SCAN": {"lowest_site": {"film's_bonds_changed": "none", "neighbours_Å": "O 2.43, O 2.56, O 2.62, O 2.62", "guest's_Bader_charge_e": 1.55, "cell's_moment_μB": 0, "film's_strain_energy_eV": 1.28, "atoms_within_3.6_Å_of_the_guest_xyz": "O -0.48 2.25 0.78; O -2.28 -1.16 -0.04; O -1.13 0.30 2.34; O 1.03 -1.18 2.11; O 2.08 1.87 0.39; O -1.36 1.64 -2.40; Ge -1.19 2.06 2.44; Ge 0.98 3.24 0.53; Ge -0.33 -1.01 3.26; O -1.27 -1.00 -3.05; O -3.26 1.37 0.41"}, "highest_top": {"distance_from_the_lowest_site_Å": 5.2, "film's_bonds_changed_since_then": "none", "neighbours_Å": "O 2.46, O 2.47, O 2.49, O 2.55, O 2.65", "guest's_Bader_charge_e": 1.55, "cell's_moment_μB": 0, "lowest_empty_level": {"over_the_film's_valence_edge_eV": 2.86, "share_on_the_guest": 0.39}, "film's_strain_energy_eV": 1.4, "atoms_within_3.6_Å_of_the_guest_xyz": "O -0.17 1.19 -2.15; O -1.18 0.36 2.13; O -0.44 -2.43 0.28; O 0.80 -1.55 -1.86; O 0.66 2.57 0.03; Ge 0.92 2.56 -1.71; Ge 0.75 -3.07 -0.91; O -2.68 -1.69 -0.99; Ge -2.18 -2.77 0.29"}, "hops": [{"top_eV": 0.61, "neighbours_at_the_top_Å": "O 2.46, O 2.47, O 2.49, O 2.55, O 2.65", "next_site_eV": 0.3, "neighbours_there_Å": "O 2.41, O 2.46, O 2.51", "guest_moves_Å": 7.0, "film's_largest_move_Å": 0.7, "lesser_sites_passed": 4}, {"top_eV": 0.43, "neighbours_at_the_top_Å": "O 2.38, O 2.40, O 2.55", "next_site_eV": 0.22, "neighbours_there_Å": "O 2.47, O 2.49, O 2.53, O 2.54", "guest_moves_Å": 1.9, "film's_largest_move_Å": 0.8}, {"top_eV": 0.5, "neighbours_at_the_top_Å": "O 2.44, O 2.48, O 2.64", "next_site_eV": 0.38, "neighbours_there_Å": "O 2.43, O 2.49, O 2.58", "guest_moves_Å": 2.3, "film's_largest_move_Å": 0.8}], "film's_bonds_changed_at_the_end": {"made": {"Ge–O": 1}}, "lasting_change_in_the_film_eV": 0.0}}, "cell 2": {"search": "231 pulls and 12 bands met 41 sites and 18 converged saddles, in 4,862 force calls, of which the last 3,677 gained little or nothing.", "barrier_eV": {"r²SCAN": 0.93, "r²SCAN+rVV10": 0.98, "PBEsol": 1.04, "HSE06": 0.88, "DD-PBE0": 0.87}, "r²SCAN": {"lowest_site": {"film's_bonds_changed": {"made": {"Ge–O": 1}}, "neighbours_Å": "O 2.36, O 2.45, O 2.57, O 2.70", "guest's_Bader_charge_e": 1.53, "cell's_moment_μB": 0, "film's_strain_energy_eV": 1.53, "atoms_within_3.6_Å_of_the_guest_xyz": "O -1.33 1.74 -0.89; O -0.99 0.97 2.03; O 1.70 1.92 0.15; O 2.03 0.05 -1.78; O 0.08 -1.43 2.34; O -0.54 -0.03 -2.72; Ge -1.41 1.49 -2.67; Ge 2.75 1.57 -1.26; Ge 1.11 -0.38 -3.23; Ge -0.81 -0.25 3.33"}, "highest_top": {"distance_from_the_lowest_site_Å": 10.7, "film's_bonds_changed_since_then": {"broken": {"Ge–O": 1}}, "neighbours_Å": "O 2.28, O 2.32", "guest's_Bader_charge_e": 1.56, "cell's_moment_μB": 0, "lowest_empty_level": {"over_the_film's_valence_edge_eV": 2.61, "share_on_the_guest": 0.66}, "film's_strain_energy_eV": 1.79, "atoms_within_3.6_Å_of_the_guest_xyz": "O 2.07 0.23 -0.93; O -0.49 2.24 -0.37; O 2.44 0.19 1.68; O -1.78 1.61 2.04; Ge 3.29 -0.38 0.26; O 0.92 0.46 -3.27; Ge -1.48 2.97 0.98"}, "hops": [{"top_eV": 0.89, "neighbours_at_the_top_Å": "O 2.43, O 2.50, O 2.61, O 2.65", "next_site_eV": 0.47, "neighbours_there_Å": "O 2.44, O 2.52, O 2.57, O 2.60", "guest_moves_Å": 4.7, "film's_largest_move_Å": 0.5, "lesser_sites_passed": 1}, {"top_eV": 0.9, "neighbours_at_the_top_Å": "O 2.46, O 2.52, O 2.56", "next_site_eV": 0.67, "neighbours_there_Å": "O 2.42, O 2.47, O 2.63", "guest_moves_Å": 3.6, "film's_largest_move_Å": 0.6, "lesser_sites_passed": 2}, {"top_eV": 0.88, "neighbours_at_the_top_Å": "O 2.35, O 2.40", "next_site_eV": 0.27, "neighbours_there_Å": "O 2.45, O 2.49, O 2.52, O 2.68", "guest_moves_Å": 2.2, "film's_largest_move_Å": 0.5}, {"top_eV": 0.91, "neighbours_at_the_top_Å": "O 2.42, O 2.51, O 2.51", "next_site_eV": 0.75, "neighbours_there_Å": "O 2.37, O 2.47, O 2.50", "guest_moves_Å": 3.5, "film's_largest_move_Å": 0.3, "lesser_sites_passed": 1}, {"top_eV": 0.93, "neighbours_at_the_top_Å": "O 2.28, O 2.32", "next_site_eV": 0.41, "neighbours_there_Å": "O 2.37, O 2.39, O 2.45", "guest_moves_Å": 2.2, "film's_largest_move_Å": 0.6}], "film's_bonds_changed_at_the_end": {"broken": {"Ge–O": 1}}, "lasting_change_in_the_film_eV": 0.0}}}, "run_times": ["further relaxations at one charge, in r²SCAN at the searches' cutoff, in our DFT code, 2 runs (109 atoms): 62 s each on one H100.", "a stretch of the search for hops, in r²SCAN at the searches' cutoff, in our DFT code, 2 runs (109 atoms): 583 to 600 s each on one H100.", "single points in r²SCAN, with the search for lower states, in our DFT code, 5 runs (108 to 109 atoms): 196 to 532 s each on 8 vCPUs (AMD EPYC 9755).", "single points in r²SCAN, then r²SCAN+rVV10, then PBEsol, with the search for lower states, in our DFT code, 6 runs (109 atoms): 123 to 171 s each on 8 vCPUs (AMD EPYC 9755).", "single points in HSE06, then DD-PBE0, with the search for lower states, in our DFT code, 6 runs (109 atoms): 15 to 25 s each on one H100.", "relaxations of the film with the guest taken out, in r²SCAN at the searches' cutoff, in our DFT code, 2 runs (108 atoms): 314 to 336 s each on 4 vCPUs (AMD EPYC 9755)."]}